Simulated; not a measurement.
{"formula": "MnNiSi", "space_group": "Pnma", "property": "orbital make-up of the electronic states", "method": {"name": "r²SCAN, with Löwdin's projections of the states", "program": "our DFT code", "known_error": "In our tests on 61 crystals, our DFT code and VASP agreed within 0.05 eV on a centre and 1 point on a share nine times in ten, but another choice of orbitals often changes a share by 10 to 60% of itself, and typically moves a centre by 0.1 eV, or by 0.3 for an early metal's d and 0.7 for a metal's p."}, "notes": ["Our DFT code projects the states on free atoms' orbitals, made orthogonal by Löwdin's method, and our own script averages over energy, so counts and shares are approximate.", "A shell's centre is the mean energy of the middle 80% of its filled states, over all its element's atoms, and its marks are the means around their 10% and 90% points. Its count includes its share of the bonds, so a formally empty shell has one too.", "Energies are from the Fermi level, and states are counted down to −12 eV, or −17 for Si 3p. A shell may have gaps between its marks, so its centre is a mean and needn't be a level. Weight in a distant band can pull a mark far out, and the centre too.", "Densities of states are of both spins, and are converged to about 5%, except beside narrow peaks and in dips. Those at the Fermi level are averaged over about 0.1 eV, so beside a steep edge they take in its tail.", "The rest of the states lies in shells that aren't named, such as most elements' outer s, or in no orbital, as between the atoms. Most metals' empty p shells aren't projected on, so their neighbours' counts and shares take in part of that weight.", "The remaining notes are on the crystal's structure and ground state.", "r²SCAN can give a metal moments that are too large, or that the real one lacks, and can choose the wrong order.", "r²SCAN's large moments on Mn made several metals' volumes over 5% too large in our tests."], "structure": {"cell": {"a": 5.933, "b": 3.533, "c": 6.851}, "sites": [["Mn", "4c", 0.0291, 0.25, 0.1714], ["Ni", "4c", 0.1412, 0.25, 0.5602], ["Si", "4c", 0.2629, 0.25, 0.871]], "relaxed_in": "r²SCAN", "starting_structure": "a calculated one from the Materials Project"}, "values": {"filled_shells": {"Mn 3d": {"electrons_per_atom": 5.8, "centre_eV": -2.73, "lower_mark_eV": -4.9, "upper_mark_eV": -0.9}, "Ni 3d": {"electrons_per_atom": 8.9, "centre_eV": -2.69, "lower_mark_eV": -4.6, "upper_mark_eV": -1.3}, "Si 3p": {"electrons_per_atom": 3.3, "centre_eV": -4.36, "lower_mark_eV": -6.9, "upper_mark_eV": -1.3}}, "states_at_the_fermi_level_per_eV_per_atom": 0.24, "mean_states_per_eV_per_atom_in_ranges_from_the_fermi_level": {"−1.5 to 0 eV": 0.61, "−0.3 to 0 eV": 0.38, "0 to 0.3 eV": 0.17, "0 to 1.5 eV": 0.52}, "shares_at_the_fermi_level_percent": {"Mn 3d": 46, "Ni 3d": 24, "Si 3p": 20, "the rest": 10}, "states_at_the_fermi_level_per_eV_per_atom_of_its_element": {"Mn 3d": 0.33, "Ni 3d": 0.17, "Si 3p": 0.15}}, "ground_state": {"method": "r²SCAN", "program": "our DFT code", "energy_above_hull_meV_per_atom": 0, "magnetic_order": "ferromagnetic"}, "notes_on_the_results": {"notes": ["Within 1.5 eV of the Fermi level the density of states, per eV and atom and averaged over about 0.1 eV, is highest (1.15) at the lower end of that range. Within 1.5 eV of the Fermi level it is lowest (0.15) at +0.15 eV."]}, "run_times": {"this_property": ["Our DFT code, r²SCAN single point with density of states (12 atoms, 300 k-points, 2,090-point k-mesh for the density of states, spin-polarised): 45 s on 16 vCPUs (AMD EPYC)."]}}